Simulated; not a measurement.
{"formula": "C17H15BrOS", "space_group": "P2_1", "property": "orbital make-up of the electronic states", "method": {"name": "r²SCAN+rVV10, with Löwdin's projections of the states", "program": "our DFT code", "known_error": "In our tests on 61 crystals, our DFT code and VASP agreed within 0.05 eV on a centre and 1 point on a share nine times in ten, but another choice of orbitals often changes a share by 10 to 60% of itself, and typically moves a centre by 0.1 eV, or by 0.3 for an early metal's d and 0.7 for a metal's p."}, "notes": ["Our DFT code projects the states on free atoms' orbitals, made orthogonal by Löwdin's method, and our own script averages over energy, so counts and shares are approximate.", "A shell's centre is the mean energy of the middle 80% of its filled states, over all its element's atoms, and its marks are the means around their 10% and 90% points. Its count includes its share of the bonds, so a formally empty shell has one too.", "What a shell has below the lowest energy that is counted, as in the 2s bands of N, O and F, is left out, so its count can be short.", "Energies are from the valence-band top, and states are counted down to −12 eV. A shell may have gaps between its marks, so its centre is a mean and needn't be a level. Weight in a distant band can pull a mark far out, and the centre too.", "The shares of the highest filled and the lowest empty state are means over any states that are degenerate with them. Those within 0.3 eV can differ, since a flatter band nearby can outweigh that state.", "The rest of the states lies in shells that aren't named, such as most elements' outer s, or in no orbital, as between the atoms.", "These states are calculated without spin–orbit coupling, which would split Br 4p.", "The remaining notes are on the crystal's structure and ground state.", "In a crystal of molecules, the gap in r²SCAN+rVV10 was typically 35 to 45% narrower than by G₀W₀ in our tests."], "structure": {"cell": {"a": 5.111, "b": 10.43, "c": 13.313, "beta": 99.36}, "sites": [["C", "2a", -0.0017, 0, 0.3098], ["C", "2a", 0.0305, 0.3196, 0.2481], ["C", "2a", 0.0621, 0.6312, 0.5394], ["C", "2a", 0.0922, 0.1568, 0.8731], ["C", "2a", 0.0754, 0.7721, 0.1186], ["C", "2a", 0.0799, 0.875, 0.1847], ["C", "2a", 0.1284, 0.5243, 0.6025], ["C", "2a", 0.1752, 0.0662, 0.2612], ["C", "2a", 0.1814, 0.6511, 0.4544], ["C", "2a", 0.2321, 0.9853, 0.1802], ["C", "2a", 0.2382, 0.786, 0.045], ["C", "2a", 0.3187, 0.4378, 0.5775], ["C", "2a", 0.3695, 0.5642, 0.4323], ["C", "2a", 0.3958, -0.005, 0.1062], ["C", "2a", 0.3981, 0.8946, 0.0377], ["C", "2a", 0.4396, 0.4573, 0.4928], ["C", "2a", 0.4352, 0.4016, 0.0452], ["H", "2a", 0.0347, 0.1106, 0.799], ["H", "2a", 0.0341, 0.8117, 0.8339], ["H", "2a", 0.073, 0.0871, 0.9324], ["H", "2a", 0.0886, 0.1976, 0.4443], ["H", "2a", 0.0963, 0.4172, 0.2669], ["H", "2a", 0.1317, 0.7954, 0.7114], ["H", "2a", 0.1246, 0.7325, 0.405], ["H", "2a", 0.3014, 0.1834, 0.8796], ["H", "2a", 0.2429, 0.7082, -0.009], ["H", "2a", 0.2638, 0.4638, 0.0236], ["H", "2a", 0.3733, 0.3548, 0.6253], ["H", "2a", 0.4143, 0.8901, 0.5259], ["H", "2a", 0.3635, 0.3071, 0.0632], ["H", "2a", 0.5193, 0.0791, 0.1032], ["H", "2a", 0.5488, 0.4394, 0.1159], ["O", "2a", 0.0618, 0.3833, 0.737], ["S", "2a", 0.3158, 0.2177, 0.2881], ["Br", "2a", 0.468, 0.0912, 0.6846]], "relaxed_in": "r²SCAN+rVV10", "starting_structure": "a measured one from the Crystallography Open Database"}, "values": {"filled_shells": {"C 2p": {"electrons_per_atom": 2.8, "centre_eV": -5.13, "lower_mark_eV": -9.4, "upper_mark_eV": -1.4}, "H 1s": {"electrons_per_atom": 0.7, "centre_eV": -5.69, "lower_mark_eV": -10.0, "upper_mark_eV": -3.4}, "O 2p": {"electrons_per_atom": 4.1, "centre_eV": -5.79, "lower_mark_eV": -9.3, "upper_mark_eV": -2.5}, "S 3p": {"electrons_per_atom": 4.0, "centre_eV": -2.71, "lower_mark_eV": -6.8, "upper_mark_eV": -0.3}, "Br 4p": {"electrons_per_atom": 5.0, "centre_eV": -2.98, "lower_mark_eV": -6.2, "upper_mark_eV": -1.6}}, "shares_within_0.3_eV_of_the_valence_band_top_percent": {"C 2p": 69, "S 3p": 23, "Br 4p": 3, "H 1s": 2, "O 2p": 1, "the rest": 2}, "shares_within_0.3_eV_of_the_conduction_band_bottom_percent": {"C 2p": 87, "O 2p": 4, "Br 4p": 2, "H 1s": 1, "S 3p": 1, "the rest": 6}, "shares_of_the_highest_filled_state_percent": {"C 2p": 74, "S 3p": 19, "Br 4p": 4, "H 1s": 1, "O 2p": 1, "the rest": 2}, "shares_of_the_lowest_empty_state_percent": {"C 2p": 85, "O 2p": 4, "Br 4p": 3, "H 1s": 1, "S 3p": 1, "the rest": 6}}, "ground_state": {"method": "r²SCAN+rVV10", "program": "our DFT code", "energy_above_hull_meV_per_atom": 167, "magnetic_order": "none"}, "notes_on_the_results": {"notes": ["The remaining notes are on the crystal's structure and ground state.", "Its volume ends 7% smaller than in the measured structure from which it began. The calculation leaves out thermal and zero-point expansion."]}, "run_times": {"this_property": ["Our DFT code, r²SCAN+rVV10 single point with density of states (70 atoms, 45 k-points, 330-point k-mesh for the density of states): 3.4 min on 16 vCPUs (AMD EPYC)."]}}